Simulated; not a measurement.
{"formula": "La2Ni3InGe4", "space_group": "P-4m2", "property": "electric field gradients and quadrupole couplings", "method": {"name": "r²SCAN", "program": "our DFT code", "known_error": "In our tests on 74 crystals, 83 quadrupole couplings of various elements lay typically 10% from the measured ones, and within 25% four times in five, though small ones can be far off."}, "notes": ["The gradients are for atoms at rest. Vzz is the tensor's principal value of largest size. A coupling is the size of eQVzz/h, for the isotope's tabulated quadrupole moment Q (Stone, IAEA, INDC(NDS)-0833, 2021). A site's number counts its element's sites in the structure's order.", "Spin–orbit coupling is left out, which can move the gradients at and beside In. In our tests it moved some heavy elements' by next to nothing, and Bi's in Bi₂Se₃ by over half."], "caution": "Some of these results are doubtful; see the notes after them.", "values": {"sites": {"La": {"Vzz_1e21_V_per_m2": 5.24, "asymmetry": 0.62, "isotope": "139La", "quadrupole_coupling_size_MHz": 26.1, "highest_NQR_line_MHz": 5.37}, "Ni1": {"Vzz_1e21_V_per_m2": -0.01}, "Ni2": {"Vzz_1e21_V_per_m2": -1.37, "asymmetry": 0.45, "isotope": "61Ni", "quadrupole_coupling_size_MHz": 5.35, "highest_NQR_line_MHz": 2.76}, "In": {"Vzz_1e21_V_per_m2": -5.03, "asymmetry": 0.0, "Vzz_axis": "along c", "isotope": "115In", "quadrupole_coupling_size_MHz": 93.8, "highest_NQR_line_MHz": 15.6}, "Ge1": {"Vzz_1e21_V_per_m2": -9.83, "asymmetry": 0.0, "isotope": "73Ge", "quadrupole_coupling_size_MHz": 46.6, "highest_NQR_line_MHz": 7.76}, "Ge2": {"Vzz_1e21_V_per_m2": -10.5, "asymmetry": 0.0, "isotope": "73Ge", "quadrupole_coupling_size_MHz": 49.8, "highest_NQR_line_MHz": 8.3}, "Ge3": {"Vzz_1e21_V_per_m2": 2.9, "asymmetry": 0.76, "isotope": "73Ge", "quadrupole_coupling_size_MHz": 13.7, "highest_NQR_line_MHz": 2.18}}}, "structure": {"cell": {"a": 4.235, "c": 10.284}, "sites": [["La", "2g", 0, 0.5, 0.2674], ["Ni", "1a", 0, 0, 0], ["Ni", "2g", 0, 0.5, 0.6121], ["In", "1b", 0.5, 0.5, 0], ["Ge", "1c", 0.5, 0.5, 0.5], ["Ge", "1d", 0, 0, 0.5], ["Ge", "2g", 0, 0.5, 0.8432]], "relaxed_in": "r²SCAN", "starting_structure": "a calculated one from the Alexandria database"}, "ground_state": {"method": "r²SCAN", "program": "our DFT code", "energy_above_hull_meV_per_atom": 40, "magnetic_order": "none"}, "notes_on_the_results": {"notes": ["By Löwdin's projections, In's p orbital along the axis of Vzz holds 0.73 electrons, and the two across it 0.73 each on average. These counts move charge from anions to cations, so they compare only between sites with like neighbours, and to about 0.03 electron. In our tests an imbalance of under 0.2 electron followed the gradient poorly.", "The gradient at Ni1 and Ni2 is less sure than the known error says. In our repeats of gradients over 0.3 × 10²¹ V/m² that passed our other checks, our DFT code's and VASP's sizes differed by over a quarter at 17 of 48 sites of Ni and 12 of 44 of Ir, against 4% of all others.", "At La, Ni1, Ni2, Ge1, Ge2 and Ge3, a coarser mesh of k-points may change the gradient by up to a quarter, or by 0.04 × 10²¹ V/m² where it is small.", "At Ni1 the asymmetry comes out as 0.00, and 61Ni's coupling and highest NQR line as 0.029 and 0.014 MHz. Only Vzz is given as a value, and it shows only that the gradient is near zero, since in a metal so small a one may be mostly the k-mesh's noise."]}, "run_times": {"this_property": ["Our DFT code, r²SCAN single point with electric field gradients (10 atoms, 2,250 k-points): 40 s on 16 vCPUs (AMD EPYC).", "Our DFT code, r²SCAN single point with electric field gradients (10 atoms, 968 k-points): 61 s on 4 vCPUs (AMD EPYC).", "Our DFT code, r²SCAN single point (10 atoms, 486 k-points): 50 s on 4 vCPUs (AMD EPYC).", "Together these used 18 vCPU-minutes."]}}